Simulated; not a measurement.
{"material": "amorphous Ta₅₀Hf₂₄La₂₀W₆ oxide", "family": "optical oxide films and glasses", "design": {"base": "Ta", "second": "Hf", "second_percent": 24, "third": "La", "third_percent": 20, "fourth": "W", "fourth_percent": 6}, "nominal_atomic_percent": {"Hf": 7.48, "La": 6.23, "O": 68.85, "Ta": 15.58, "W": 1.87}, "method": "One cell of this glass, which learned potentials quenched from the melt and DFT then relaxed. One cell's values scatter about the glass's. Springs kept the hot anions from pairing. So fast a quench leaves more disorder than a real glass has, and the composition may really crystallise or unmix. VASP then calculated the cells in r²SCAN+rVV10 at one k-point, without spin. A cell counts as relaxed if no force is over 0.15 eV/Å. A learned potential proposes how the ions follow a strain or a field, and directions in which it slides are pinned. That can leave one cell's modulus a fifth too high. The moduli are Voigt's averages, an upper bound. Neighbours are counted within 1.32 times the cation's usual distance to its three nearest anions, and their means are over the cations. The mean bond length averages each kind of bond's median. The formation energy is from the elements' crystals and molecules, whose runs had their own cutoff and k-meshes, with no correction. The electrons' responses are plain r²SCAN's. The spectrum is of independent electrons on a finer mesh, with the empty bands raised by HSE06's shift. Tauc's line is fitted where α is 30,000 to 200,000 per cm, and no gap is given where it ends well below the cells' lowest transitions. The index is at 633 nm, from ε∞ in a finite field, with that spectrum's dispersion.", "check_against_measurements": {"summary": "Against measurements on dense films and bulk glasses of oxides and oxynitrides, this method's mean error, and its root-mean-square error in a change, were: density 1% low and 5% (45 cases); Young's modulus 18% low and 21% (29 cases); index 1% high and 3% (34 cases); dielectric constant κ 3% low and 37% (76 cases); Tauc gap 13% low and 23% (31 cases, and 1 with no value). Over amorphous materials of all sorts, they were 1% high and 2% for 50 bond lengths, and 1% high and 13% for 53 coordination numbers. No formation energy or thermal conductivity was compared.", "properties": {"density": {"bar": "met", "least_change_taken_as_resolved": "12%"}, "Young's modulus": {"bar": "missed, with an error in a change of 21% (23% among films), against a bar of 11% and 64% for predicting no change", "least_change_taken_as_resolved": "26%"}, "refractive index": {"bar": "missed, with an error in a change of 4.1% among films, against a bar of 3.5% and 19% for predicting no change", "least_change_taken_as_resolved": "7%"}, "dielectric constant κ": {"bar": "missed, with an error in a change of 37% (45% among films), against a bar of 15% and 90% for predicting no change", "least_change_taken_as_resolved": "57%"}, "Tauc gap": {"bar": "missed, with an error in a change of 23%, against a bar of 9% and 39% for predicting no change", "least_change_taken_as_resolved": "26%"}, "mean bond length": {"bar": "missed, with an error in a change of 2.7% among films, against a bar of 2% and 22% for predicting no change", "least_change_taken_as_resolved": "4%"}, "mean coordination number": {"bar": "missed, with an error in a change of 13% (15% among films), against a bar of 10% and 69% for predicting no change", "least_change_taken_as_resolved": "17%"}}}, "atoms_in_the_cell": {"Hf": 7, "La": 7, "O": 68, "Ta": 15, "W": 2}, "density_g_per_cm3": 7.843, "youngs_modulus_gpa": 89.911, "mean_coordination": 6.323, "mean_bond_length_angstrom": 2.154, "formation_energy_ev_per_atom": -3.311, "bulk_modulus_gpa": 71.822, "shear_modulus_gpa": 34.812, "failures": [], "structure_from_the_learned_potential": {"cubic_cell_side_angstrom": 11.118, "positions_angstrom": {"Hf": [[9.556, 9.495, 5.812], [9.923, 5.68, 6.202], [7.379, 5.053, 9.494], [7.129, 2.024, 8.708], [10.059, 2.065, 6.857], [9.68, 10.414, 9.418], [9.001, 10.936, 1.619]], "La": [[1.781, 5.831, 3.289], [7.63, 1.347, 4.574], [7.378, 7.886, 0.085], [1.516, 8.171, 6.612], [0.65, 0.454, 4.101], [4.324, 6.845, 8.948], [2.882, 2.772, 9.58]], "O": [[4.921, 8.086, 11.05], [0.531, 10.351, 9.954], [10.136, 9.45, 7.715], [5.716, 3.305, 2.315], [10.434, 5.156, 4.154], [8.534, 3.193, 9.694], [9.647, 0.471, 5.688], [6.582, 6.802, 9.173], [2.327, 4.406, 7.964], [10.973, 7.338, 3.08], [3.627, 7.312, 6.849], [7.478, 1.26, 2.024], [3.273, 1.988, 7.232], [5.602, 5.734, 6.561], [0.332, 9.602, 5.187], [11.111, 4.263, 9.859], [8.794, 4.766, 2.467], [4.772, 9.179, 2.659], [8.068, 5.304, 5.079], [10.788, 6.7, 7.872], [1.02, 5.74, 5.833], [3.783, 10.752, 5.507], [8.027, 2.657, 6.813], [8.27, 0.407, 8.292], [2.414, 10.526, 3.074], [9.903, 1.401, 2.772], [9.912, 3.171, 0.978], [3.331, 4.103, 2.322], [0.275, 7.284, 10.819], [0.647, 3.428, 2.938], [3.484, 5.079, 10.488], [3.457, 0.427, 9.346], [9.42, 2.922, 4.64], [9.501, 7.469, 5.222], [5.726, 8.318, 4.91], [7.256, 9.704, 1.642], [4.72, 0.531, 1.747], [2.945, 9.789, 0.252], [6.196, 3.824, 8.343], [9.477, 0.849, 10.992], [2.211, 10.302, 7.576], [7.44, 7.387, 3.216], [5.834, 0.752, 7.568], [2.935, 7.425, 4.432], [4.562, 2.908, 0.104], [9.298, 7.253, 1.509], [7.516, 9.552, 6.406], [9.537, 9.386, 0.156], [8.347, 5.261, 7.579], [6.284, 5.179, 0.173], [6.027, 10.876, 4.114], [0.823, 2.149, 5.94], [10.775, 10.032, 2.226], [10.725, 3.991, 7.012], [3.83, 1.778, 3.925], [2.892, 4.08, 4.986], [8.984, 6.117, 10.21], [4.982, 9.523, 8.084], [7.744, 9.377, 9.404], [8.487, 10.024, 3.86], [4.911, 5.488, 4.036], [1.769, 7.948, 1.656], [0.929, 2.072, 10.843], [2.332, 8.168, 9.085], [10.528, 1.551, 8.731], [6.005, 3.229, 5.129], [3.922, 6.474, 1.678], [6.475, 1.254, 10.449]], "Ta": [[3.821, 0.251, 7.331], [10.708, 6.077, 9.623], [2.274, 9.968, 9.602], [9.152, 6.491, 3.323], [4.473, 3.608, 3.853], [4.533, 4.771, 0.864], [5.877, 1.733, 1.065], [4.575, 6.944, 5.249], [6.751, 10.097, 7.962], [4.074, 11.048, 3.6], [10.988, 8.327, 1.405], [6.967, 4.484, 6.348], [1.576, 3.958, 6.375], [3.695, 8.387, 1.308], [6.79, 9.197, 3.458]], "W": [[10.371, 2.502, 10.488], [10.011, 3.384, 2.978]]}}, "structure_relaxed_by_dft": {"cubic_cell_side_angstrom": 11.061, "positions_angstrom": {"Hf": [[9.511, 9.426, 5.764], [9.932, 5.607, 6.149], [7.375, 5.049, 9.425], [7.089, 2.023, 8.674], [10.044, 2.052, 6.797], [9.592, 10.33, 9.358], [8.931, 10.847, 1.634]], "La": [[1.761, 5.787, 3.262], [7.64, 1.298, 4.574], [7.299, 7.84, 0.078], [1.515, 8.136, 6.585], [0.696, 0.429, 4.028], [4.27, 6.776, 8.916], [2.765, 2.879, 9.661]], "O": [[4.851, 8.077, 10.991], [0.488, 10.26, 9.942], [10.091, 9.378, 7.663], [5.697, 3.33, 2.263], [10.418, 5.103, 4.088], [8.483, 3.174, 9.673], [9.632, 0.442, 5.662], [6.541, 6.777, 9.069], [2.297, 4.522, 8.029], [10.886, 7.301, 3.06], [3.592, 7.228, 6.813], [7.435, 1.258, 2.037], [3.12, 2.152, 7.191], [5.579, 5.671, 6.505], [0.337, 9.535, 5.125], [0.052, 4.152, 9.866], [8.715, 4.69, 2.475], [4.8, 9.141, 2.664], [8.052, 5.261, 5.019], [10.777, 6.665, 7.784], [1.051, 5.64, 5.774], [3.701, 10.823, 5.491], [8.002, 2.626, 6.783], [8.197, 0.401, 8.233], [2.453, 10.322, 3.024], [9.828, 1.369, 2.824], [9.846, 3.106, 1.014], [3.312, 4.097, 2.304], [0.285, 7.187, 10.746], [0.677, 3.358, 2.922], [3.459, 5.099, 10.509], [3.38, 0.547, 9.299], [9.431, 2.914, 4.7], [9.465, 7.402, 5.198], [5.677, 8.286, 4.927], [7.198, 9.661, 1.64], [4.68, 0.548, 1.728], [2.936, 9.808, 0.253], [6.182, 3.818, 8.284], [9.37, 0.806, 10.935], [2.162, 10.33, 7.54], [7.368, 7.337, 3.198], [5.746, 0.817, 7.517], [2.927, 7.387, 4.38], [4.612, 2.946, 0.046], [9.219, 7.16, 1.472], [7.459, 9.563, 6.315], [9.449, 9.294, 0.147], [8.346, 5.207, 7.517], [6.307, 5.249, 0.181], [5.979, 10.842, 4.126], [0.84, 2.128, 5.88], [10.733, 9.978, 2.183], [10.748, 3.956, 7.059], [3.695, 1.784, 3.831], [2.974, 4.097, 5.018], [8.994, 6.088, 10.086], [4.878, 9.553, 8.021], [7.664, 9.32, 9.316], [8.461, 9.977, 3.814], [4.945, 5.456, 3.965], [1.747, 7.876, 1.611], [0.898, 1.94, 10.887], [2.308, 8.165, 9.036], [10.473, 1.516, 8.698], [5.989, 3.167, 5.074], [3.959, 6.487, 1.706], [6.448, 1.169, 10.38]], "Ta": [[3.738, 0.399, 7.309], [10.728, 5.983, 9.523], [2.243, 9.966, 9.553], [9.077, 6.426, 3.301], [4.459, 3.576, 3.834], [4.575, 4.796, 0.917], [5.863, 1.726, 1.033], [4.555, 6.872, 5.212], [6.667, 10.072, 7.888], [4.062, 10.997, 3.576], [10.901, 8.256, 1.369], [6.957, 4.43, 6.297], [1.664, 3.885, 6.418], [3.644, 8.394, 1.333], [6.738, 9.14, 3.466]], "W": [[10.306, 2.433, 10.461], [9.975, 3.346, 2.994]]}}, "run_times": ["melt and quench on the learned potential PET-MAD-S 1.6 (with VASP's single points, to correct its pressure), 6 runs (99 to 103 atoms): 8,331 to 12,236 s each on 4 vCPUs (AMD EPYC, Intel Xeon).", "r²SCAN+rVV10 relaxation in VASP, 6 runs (99 to 103 atoms): 884 to 3,566 s each on 16 vCPUs (AMD EPYC, Intel Xeon).", "r²SCAN response to a field in VASP, 4 runs (99 to 103 atoms): 3,490 to 5,234 s each on 16 vCPUs (AMD EPYC).", "r²SCAN+rVV10 force constants in VASP, 4 runs (99 to 103 atoms): 1,053 to 2,191 s each on 16 vCPUs (AMD EPYC).", "r²SCAN+rVV10 elastic constants in VASP, 6 runs (99 to 103 atoms): 1,412 to 3,315 s each on 16 vCPUs (AMD EPYC).", "HSE06 levels in VASP, 4 runs (99 to 103 atoms): 415 to 577 s each on 16 vCPUs (AMD EPYC, Intel Xeon).", "r²SCAN optical spectrum in VASP, 4 runs (99 to 103 atoms): 941 to 1,799 s each on 16 vCPUs (AMD EPYC, Intel Xeon)."]}